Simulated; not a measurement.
{"series": "A molecule breaks one of a surface atom's bonds (the etchant: HX; the proton's relay: none; the surface: Ge(100)-(2×1), with one H on each dimer atom; the site: 1; the bond: to *GeH (a dimer bond); the atom's end groups: X; the atom's bonds to the solid: 3)", "what_changes": "the halogen X", "about": "These values are gathered from the members' own records, and the series may have further members that aren't given here. A pair of members is compared in the methods that have both. The methods disagree on it if two put it in opposite orders, each by more than any stated margin, and it's otherwise too close to tell if one is within that margin. Signs are counted likewise. A percentage is null where the mean size is within the margin. Agreement between methods doesn't show that they're right.", "quantities": [{"quantity": "the barrier from the lowest earlier minimum on the surface to the saddle, in eV", "methods_and_checks": [{"for": ["F", "Cl", "Br"], "about": "Plane-wave PAW DFT on slabs in VASP 6.6.1, with no zero-point terms. A learned potential proposed the structures, r²SCAN+rVV10 converged them, and any other method is a single point on those. Where 17 saddles from the same search were set against experiments, mostly for small molecules on silicon and metals, r²SCAN+rVV10's energy from the gas was off by 0.38 eV on average (70% of their mean size), and too low in 16. Against seven measured activation energies of eliminations from silanes, halodisilanes and germanes in the gas, r²SCAN+rVV10 with zero-point terms was off by 0.18 eV on average (8%), and missed our mark on the changes between like reactions (0.28 eV off, or about 100% of their mean size). On those molecules ωB97M-V (7%) and CCSD(T) (5%) met our marks. The highest step of one atom's removal didn't predict the measured activation energies of eight whole etches of Si and SiO₂, and missed our mark. Three of those, all by halogens or their atoms, had a stage for which no path to a stable product was found, and the other five were off by 0.8 eV on average (about 80%). These checks, and any counts of repeated searches, are from calculations in our DFT code, another code. The quickest 26 of 28 steps that were searched afresh in both codes had the same sort of outcome, though in one a search found only a part of the path. Their r²SCAN+rVV10 barriers and other energies differed by a mean 0.018 eV (under 2%), and by at most 0.05 eV but for two reaction energies (0.13 and 0.28 eV), whose searches probably found different products. The other 2 weren't compared. RPBE has no dispersion term, so can put a state that dispersion binds, as it does a large adsorbed molecule, far too high. The methods' agreement is therefore also counted without it. A value “on a cluster” is a hybrid's on the slab, corrected to the named method on a cluster that is cut from it, and so isn't independent of that hybrid's."}, {"for": ["I"], "about": "Plane-wave PAW DFT on slabs in VASP 6.6.1, with no zero-point terms. A learned potential proposed the structures, r²SCAN+rVV10 converged them, and any other method is a single point on those. Where 17 saddles from the same search were set against experiments, mostly for small molecules on silicon and metals, r²SCAN+rVV10's energy from the gas was off by 0.38 eV on average (70% of their mean size), and too low in 16. Against seven measured activation energies of eliminations from silanes, halodisilanes and germanes in the gas, r²SCAN+rVV10 with zero-point terms was off by 0.18 eV on average (8%), and missed our mark on the changes between like reactions (0.28 eV off, or about 100% of their mean size). On those molecules ωB97M-V (7%) and CCSD(T) (5%) met our marks. The highest step of one atom's removal didn't predict the measured activation energies of eight whole etches of Si and SiO₂, and missed our mark. Three of those, all by halogens or their atoms, had a stage for which no path to a stable product was found, and the other five were off by 0.8 eV on average (about 80%). These checks, and any counts of repeated searches, are from calculations in our DFT code, another code. The quickest 26 of 28 steps that were searched afresh in both codes had the same sort of outcome, though in one a search found only a part of the path. Their r²SCAN+rVV10 barriers and other energies differed by a mean 0.018 eV (under 2%), and by at most 0.05 eV but for two reaction energies (0.13 and 0.28 eV), whose searches probably found different products. The other 2 weren't compared. RPBE has no dispersion term, so can put a state that dispersion binds, as it does a large adsorbed molecule, far too high. The methods' agreement is therefore also counted without it."}], "members": [{"member": "F", "r²SCAN+rVV10": 1.47, "HSE06-D3(BJ)": 1.55, "rev-vdW-DF2": 1.34, "RPBE": 1.38, "ωB97M-V on a cluster": 1.61}, {"member": "Cl", "r²SCAN+rVV10": 1.5, "HSE06-D3(BJ)": 1.63, "rev-vdW-DF2": 1.38, "RPBE": 1.68, "ωB97M-V on a cluster": 1.76}, {"member": "Br", "r²SCAN+rVV10": 1.28, "HSE06-D3(BJ)": 1.38, "rev-vdW-DF2": 1.16, "RPBE": 1.46, "ωB97M-V on a cluster": 1.53}, {"member": "I", "note": "No path was found."}], "agreement": {"margin": 0.03, "all methods but RPBE and ωB97M-V on a cluster": {"on_each_member's_sign": {"agree": 3, "disagree": 0}, "on_each_pair's_order": {"agree": 2, "disagree": 0, "too_close_to_tell": 1}}, "all methods": {"on_each_member's_sign": {"agree": 3, "disagree": 0}, "on_each_pair's_order": {"agree": 1, "disagree": 1, "too_close_to_tell": 1}}, "HSE06-D3(BJ) against r²SCAN+rVV10": {"on_each_member's_sign": {"agree": 3, "disagree": 0}, "on_each_pair's_order": {"agree": 2, "disagree": 0, "too_close_to_tell": 1}, "mean_difference": 0.103, "mean_absolute_difference_as_percent_of_the_mean_size": 7.3, "mean_absolute_difference_in_changes_between_members_as_percent_of_their_mean_size": 22.7}, "rev-vdW-DF2 against r²SCAN+rVV10": {"on_each_member's_sign": {"agree": 3, "disagree": 0}, "on_each_pair's_order": {"agree": 2, "disagree": 0, "too_close_to_tell": 1}, "mean_difference": -0.123, "mean_absolute_difference_as_percent_of_the_mean_size": 8.7, "mean_absolute_difference_in_changes_between_members_as_percent_of_their_mean_size": 4.5}, "RPBE against r²SCAN+rVV10": {"on_each_member's_sign": {"agree": 3, "disagree": 0}, "on_each_pair's_order": {"agree": 1, "disagree": 1, "too_close_to_tell": 1}, "mean_difference": 0.09, "mean_absolute_difference_as_percent_of_the_mean_size": 10.6, "mean_absolute_difference_in_changes_between_members_as_percent_of_their_mean_size": 122.7}, "ωB97M-V on a cluster against r²SCAN+rVV10": {"on_each_member's_sign": {"agree": 3, "disagree": 0}, "on_each_pair's_order": {"agree": 2, "disagree": 0, "too_close_to_tell": 1}, "mean_difference": 0.217, "mean_absolute_difference_as_percent_of_the_mean_size": 15.3, "mean_absolute_difference_in_changes_between_members_as_percent_of_their_mean_size": 54.5}}}, {"quantity": "the largest rise on the whole way from the reactants to the products, any desorption included, in eV", "methods_and_checks": [{"for": ["F", "Cl", "Br"], "about": "Plane-wave PAW DFT on slabs in VASP 6.6.1, with no zero-point terms. A learned potential proposed the structures, r²SCAN+rVV10 converged them, and any other method is a single point on those. Where 17 saddles from the same search were set against experiments, mostly for small molecules on silicon and metals, r²SCAN+rVV10's energy from the gas was off by 0.38 eV on average (70% of their mean size), and too low in 16. Against seven measured activation energies of eliminations from silanes, halodisilanes and germanes in the gas, r²SCAN+rVV10 with zero-point terms was off by 0.18 eV on average (8%), and missed our mark on the changes between like reactions (0.28 eV off, or about 100% of their mean size). On those molecules ωB97M-V (7%) and CCSD(T) (5%) met our marks. The highest step of one atom's removal didn't predict the measured activation energies of eight whole etches of Si and SiO₂, and missed our mark. Three of those, all by halogens or their atoms, had a stage for which no path to a stable product was found, and the other five were off by 0.8 eV on average (about 80%). These checks, and any counts of repeated searches, are from calculations in our DFT code, another code. The quickest 26 of 28 steps that were searched afresh in both codes had the same sort of outcome, though in one a search found only a part of the path. Their r²SCAN+rVV10 barriers and other energies differed by a mean 0.018 eV (under 2%), and by at most 0.05 eV but for two reaction energies (0.13 and 0.28 eV), whose searches probably found different products. The other 2 weren't compared. RPBE has no dispersion term, so can put a state that dispersion binds, as it does a large adsorbed molecule, far too high. The methods' agreement is therefore also counted without it. A value “on a cluster” is a hybrid's on the slab, corrected to the named method on a cluster that is cut from it, and so isn't independent of that hybrid's."}, {"for": ["I"], "about": "Plane-wave PAW DFT on slabs in VASP 6.6.1, with no zero-point terms. A learned potential proposed the structures, r²SCAN+rVV10 converged them, and any other method is a single point on those. Where 17 saddles from the same search were set against experiments, mostly for small molecules on silicon and metals, r²SCAN+rVV10's energy from the gas was off by 0.38 eV on average (70% of their mean size), and too low in 16. Against seven measured activation energies of eliminations from silanes, halodisilanes and germanes in the gas, r²SCAN+rVV10 with zero-point terms was off by 0.18 eV on average (8%), and missed our mark on the changes between like reactions (0.28 eV off, or about 100% of their mean size). On those molecules ωB97M-V (7%) and CCSD(T) (5%) met our marks. The highest step of one atom's removal didn't predict the measured activation energies of eight whole etches of Si and SiO₂, and missed our mark. Three of those, all by halogens or their atoms, had a stage for which no path to a stable product was found, and the other five were off by 0.8 eV on average (about 80%). These checks, and any counts of repeated searches, are from calculations in our DFT code, another code. The quickest 26 of 28 steps that were searched afresh in both codes had the same sort of outcome, though in one a search found only a part of the path. Their r²SCAN+rVV10 barriers and other energies differed by a mean 0.018 eV (under 2%), and by at most 0.05 eV but for two reaction energies (0.13 and 0.28 eV), whose searches probably found different products. The other 2 weren't compared. RPBE has no dispersion term, so can put a state that dispersion binds, as it does a large adsorbed molecule, far too high. The methods' agreement is therefore also counted without it."}], "members": [{"member": "F", "r²SCAN+rVV10": 1.47, "HSE06-D3(BJ)": 1.55, "rev-vdW-DF2": 1.34, "RPBE": 1.38, "ωB97M-V on a cluster": 1.61}, {"member": "Cl", "r²SCAN+rVV10": 1.5, "HSE06-D3(BJ)": 1.63, "rev-vdW-DF2": 1.38, "RPBE": 1.68, "ωB97M-V on a cluster": 1.76}, {"member": "Br", "r²SCAN+rVV10": 1.28, "HSE06-D3(BJ)": 1.38, "rev-vdW-DF2": 1.16, "RPBE": 1.51, "ωB97M-V on a cluster": 1.53}, {"member": "I", "note": "No path was found."}], "agreement": {"margin": 0.03, "all methods but RPBE and ωB97M-V on a cluster": {"on_each_member's_sign": {"agree": 3, "disagree": 0}, "on_each_pair's_order": {"agree": 2, "disagree": 0, "too_close_to_tell": 1}}, "all methods": {"on_each_member's_sign": {"agree": 3, "disagree": 0}, "on_each_pair's_order": {"agree": 1, "disagree": 1, "too_close_to_tell": 1}}, "HSE06-D3(BJ) against r²SCAN+rVV10": {"on_each_member's_sign": {"agree": 3, "disagree": 0}, "on_each_pair's_order": {"agree": 2, "disagree": 0, "too_close_to_tell": 1}, "mean_difference": 0.103, "mean_absolute_difference_as_percent_of_the_mean_size": 7.3, "mean_absolute_difference_in_changes_between_members_as_percent_of_their_mean_size": 22.7}, "rev-vdW-DF2 against r²SCAN+rVV10": {"on_each_member's_sign": {"agree": 3, "disagree": 0}, "on_each_pair's_order": {"agree": 2, "disagree": 0, "too_close_to_tell": 1}, "mean_difference": -0.123, "mean_absolute_difference_as_percent_of_the_mean_size": 8.7, "mean_absolute_difference_in_changes_between_members_as_percent_of_their_mean_size": 4.5}, "RPBE against r²SCAN+rVV10": {"on_each_member's_sign": {"agree": 3, "disagree": 0}, "on_each_pair's_order": {"agree": 1, "disagree": 1, "too_close_to_tell": 1}, "mean_difference": 0.107, "mean_absolute_difference_as_percent_of_the_mean_size": 11.8, "mean_absolute_difference_in_changes_between_members_as_percent_of_their_mean_size": 145.5}, "ωB97M-V on a cluster against r²SCAN+rVV10": {"on_each_member's_sign": {"agree": 3, "disagree": 0}, "on_each_pair's_order": {"agree": 2, "disagree": 0, "too_close_to_tell": 1}, "mean_difference": 0.217, "mean_absolute_difference_as_percent_of_the_mean_size": 15.3, "mean_absolute_difference_in_changes_between_members_as_percent_of_their_mean_size": 54.5}}}, {"quantity": "the saddle's energy from the gas, in eV", "methods_and_checks": [{"for": ["F", "Cl", "Br"], "about": "Plane-wave PAW DFT on slabs in VASP 6.6.1, with no zero-point terms. A learned potential proposed the structures, r²SCAN+rVV10 converged them, and any other method is a single point on those. Where 17 saddles from the same search were set against experiments, mostly for small molecules on silicon and metals, r²SCAN+rVV10's energy from the gas was off by 0.38 eV on average (70% of their mean size), and too low in 16. Against seven measured activation energies of eliminations from silanes, halodisilanes and germanes in the gas, r²SCAN+rVV10 with zero-point terms was off by 0.18 eV on average (8%), and missed our mark on the changes between like reactions (0.28 eV off, or about 100% of their mean size). On those molecules ωB97M-V (7%) and CCSD(T) (5%) met our marks. The highest step of one atom's removal didn't predict the measured activation energies of eight whole etches of Si and SiO₂, and missed our mark. Three of those, all by halogens or their atoms, had a stage for which no path to a stable product was found, and the other five were off by 0.8 eV on average (about 80%). These checks, and any counts of repeated searches, are from calculations in our DFT code, another code. The quickest 26 of 28 steps that were searched afresh in both codes had the same sort of outcome, though in one a search found only a part of the path. Their r²SCAN+rVV10 barriers and other energies differed by a mean 0.018 eV (under 2%), and by at most 0.05 eV but for two reaction energies (0.13 and 0.28 eV), whose searches probably found different products. The other 2 weren't compared. RPBE has no dispersion term, so can put a state that dispersion binds, as it does a large adsorbed molecule, far too high. The methods' agreement is therefore also counted without it. A value “on a cluster” is a hybrid's on the slab, corrected to the named method on a cluster that is cut from it, and so isn't independent of that hybrid's."}, {"for": ["I"], "about": "Plane-wave PAW DFT on slabs in VASP 6.6.1, with no zero-point terms. A learned potential proposed the structures, r²SCAN+rVV10 converged them, and any other method is a single point on those. Where 17 saddles from the same search were set against experiments, mostly for small molecules on silicon and metals, r²SCAN+rVV10's energy from the gas was off by 0.38 eV on average (70% of their mean size), and too low in 16. Against seven measured activation energies of eliminations from silanes, halodisilanes and germanes in the gas, r²SCAN+rVV10 with zero-point terms was off by 0.18 eV on average (8%), and missed our mark on the changes between like reactions (0.28 eV off, or about 100% of their mean size). On those molecules ωB97M-V (7%) and CCSD(T) (5%) met our marks. The highest step of one atom's removal didn't predict the measured activation energies of eight whole etches of Si and SiO₂, and missed our mark. Three of those, all by halogens or their atoms, had a stage for which no path to a stable product was found, and the other five were off by 0.8 eV on average (about 80%). These checks, and any counts of repeated searches, are from calculations in our DFT code, another code. The quickest 26 of 28 steps that were searched afresh in both codes had the same sort of outcome, though in one a search found only a part of the path. Their r²SCAN+rVV10 barriers and other energies differed by a mean 0.018 eV (under 2%), and by at most 0.05 eV but for two reaction energies (0.13 and 0.28 eV), whose searches probably found different products. The other 2 weren't compared. RPBE has no dispersion term, so can put a state that dispersion binds, as it does a large adsorbed molecule, far too high. The methods' agreement is therefore also counted without it."}], "members": [{"member": "F", "r²SCAN+rVV10": 0.91, "HSE06-D3(BJ)": 1.07, "rev-vdW-DF2": 0.83, "RPBE": 1.16, "ωB97M-V on a cluster": 1.12}, {"member": "Cl", "r²SCAN+rVV10": 1.22, "HSE06-D3(BJ)": 1.34, "rev-vdW-DF2": 1.09, "RPBE": 1.68, "ωB97M-V on a cluster": 1.52}, {"member": "Br", "r²SCAN+rVV10": 1.03, "HSE06-D3(BJ)": 1.08, "rev-vdW-DF2": 0.89, "RPBE": 1.51, "ωB97M-V on a cluster": 1.3}, {"member": "I", "note": "No path was found."}], "agreement": {"margin": 0.03, "all methods but RPBE and ωB97M-V on a cluster": {"on_each_member's_sign": {"agree": 3, "disagree": 0}, "on_each_pair's_order": {"agree": 2, "disagree": 0, "too_close_to_tell": 1}}, "all methods": {"on_each_member's_sign": {"agree": 3, "disagree": 0}, "on_each_pair's_order": {"agree": 2, "disagree": 0, "too_close_to_tell": 1}}, "HSE06-D3(BJ) against r²SCAN+rVV10": {"on_each_member's_sign": {"agree": 3, "disagree": 0}, "on_each_pair's_order": {"agree": 2, "disagree": 0, "too_close_to_tell": 1}, "mean_difference": 0.11, "mean_absolute_difference_as_percent_of_the_mean_size": 10.4, "mean_absolute_difference_in_changes_between_members_as_percent_of_their_mean_size": 35.5}, "rev-vdW-DF2 against r²SCAN+rVV10": {"on_each_member's_sign": {"agree": 3, "disagree": 0}, "on_each_pair's_order": {"agree": 3, "disagree": 0}, "mean_difference": -0.117, "mean_absolute_difference_as_percent_of_the_mean_size": 11.1, "mean_absolute_difference_in_changes_between_members_as_percent_of_their_mean_size": 19.4}, "RPBE against r²SCAN+rVV10": {"on_each_member's_sign": {"agree": 3, "disagree": 0}, "on_each_pair's_order": {"agree": 3, "disagree": 0}, "mean_difference": 0.397, "mean_absolute_difference_as_percent_of_the_mean_size": 37.7, "mean_absolute_difference_in_changes_between_members_as_percent_of_their_mean_size": 74.2}, "ωB97M-V on a cluster against r²SCAN+rVV10": {"on_each_member's_sign": {"agree": 3, "disagree": 0}, "on_each_pair's_order": {"agree": 3, "disagree": 0}, "mean_difference": 0.26, "mean_absolute_difference_as_percent_of_the_mean_size": 24.7, "mean_absolute_difference_in_changes_between_members_as_percent_of_their_mean_size": 29.0}}}, {"quantity": "the adsorption energy, in eV", "methods_and_checks": [{"for": ["F", "Cl", "Br"], "about": "Plane-wave PAW DFT on slabs in VASP 6.6.1, with no zero-point terms. A learned potential proposed the structures, r²SCAN+rVV10 converged them, and any other method is a single point on those. Where 17 saddles from the same search were set against experiments, mostly for small molecules on silicon and metals, r²SCAN+rVV10's energy from the gas was off by 0.38 eV on average (70% of their mean size), and too low in 16. Against seven measured activation energies of eliminations from silanes, halodisilanes and germanes in the gas, r²SCAN+rVV10 with zero-point terms was off by 0.18 eV on average (8%), and missed our mark on the changes between like reactions (0.28 eV off, or about 100% of their mean size). On those molecules ωB97M-V (7%) and CCSD(T) (5%) met our marks. The highest step of one atom's removal didn't predict the measured activation energies of eight whole etches of Si and SiO₂, and missed our mark. Three of those, all by halogens or their atoms, had a stage for which no path to a stable product was found, and the other five were off by 0.8 eV on average (about 80%). These checks, and any counts of repeated searches, are from calculations in our DFT code, another code. The quickest 26 of 28 steps that were searched afresh in both codes had the same sort of outcome, though in one a search found only a part of the path. Their r²SCAN+rVV10 barriers and other energies differed by a mean 0.018 eV (under 2%), and by at most 0.05 eV but for two reaction energies (0.13 and 0.28 eV), whose searches probably found different products. The other 2 weren't compared. RPBE has no dispersion term, so can put a state that dispersion binds, as it does a large adsorbed molecule, far too high. The methods' agreement is therefore also counted without it. A value “on a cluster” is a hybrid's on the slab, corrected to the named method on a cluster that is cut from it, and so isn't independent of that hybrid's."}, {"for": ["I"], "about": "Plane-wave PAW DFT on slabs in VASP 6.6.1, with no zero-point terms. A learned potential proposed the structures, r²SCAN+rVV10 converged them, and any other method is a single point on those. Where 17 saddles from the same search were set against experiments, mostly for small molecules on silicon and metals, r²SCAN+rVV10's energy from the gas was off by 0.38 eV on average (70% of their mean size), and too low in 16. Against seven measured activation energies of eliminations from silanes, halodisilanes and germanes in the gas, r²SCAN+rVV10 with zero-point terms was off by 0.18 eV on average (8%), and missed our mark on the changes between like reactions (0.28 eV off, or about 100% of their mean size). On those molecules ωB97M-V (7%) and CCSD(T) (5%) met our marks. The highest step of one atom's removal didn't predict the measured activation energies of eight whole etches of Si and SiO₂, and missed our mark. Three of those, all by halogens or their atoms, had a stage for which no path to a stable product was found, and the other five were off by 0.8 eV on average (about 80%). These checks, and any counts of repeated searches, are from calculations in our DFT code, another code. The quickest 26 of 28 steps that were searched afresh in both codes had the same sort of outcome, though in one a search found only a part of the path. Their r²SCAN+rVV10 barriers and other energies differed by a mean 0.018 eV (under 2%), and by at most 0.05 eV but for two reaction energies (0.13 and 0.28 eV), whose searches probably found different products. The other 2 weren't compared. RPBE has no dispersion term, so can put a state that dispersion binds, as it does a large adsorbed molecule, far too high. The methods' agreement is therefore also counted without it."}], "members": [{"member": "F", "r²SCAN+rVV10": -0.56, "HSE06-D3(BJ)": -0.49, "rev-vdW-DF2": -0.52, "RPBE": -0.22, "ωB97M-V on a cluster": -0.49}, {"member": "Cl", "r²SCAN+rVV10": -0.27, "HSE06-D3(BJ)": -0.29, "rev-vdW-DF2": -0.28, "RPBE": 0.0, "ωB97M-V on a cluster": -0.24}, {"member": "Br", "r²SCAN+rVV10": -0.25, "HSE06-D3(BJ)": -0.3, "rev-vdW-DF2": -0.27, "RPBE": 0.05, "ωB97M-V on a cluster": -0.23}, {"member": "I", "r²SCAN+rVV10": -0.22, "HSE06-D3(BJ)": -0.32, "rev-vdW-DF2": -0.24, "RPBE": 0.04}], "agreement": {"margin": 0.03, "all methods but RPBE and ωB97M-V on a cluster": {"on_each_member's_sign": {"agree": 4, "disagree": 0}, "on_each_pair's_order": {"agree": 3, "disagree": 0, "too_close_to_tell": 3}}, "all methods": {"on_each_member's_sign": {"agree": 1, "disagree": 2, "too_close_to_tell": 1}, "on_each_pair's_order": {"agree": 3, "disagree": 0, "too_close_to_tell": 3}}, "HSE06-D3(BJ) against r²SCAN+rVV10": {"on_each_member's_sign": {"agree": 4, "disagree": 0}, "on_each_pair's_order": {"agree": 3, "disagree": 0, "too_close_to_tell": 3}, "mean_difference": -0.025, "mean_absolute_difference_as_percent_of_the_mean_size": 18.5, "mean_absolute_difference_in_changes_between_members_as_percent_of_their_mean_size": 51.9}, "rev-vdW-DF2 against r²SCAN+rVV10": {"on_each_member's_sign": {"agree": 4, "disagree": 0}, "on_each_pair's_order": {"agree": 4, "disagree": 0, "too_close_to_tell": 2}, "mean_difference": -0.0025, "mean_absolute_difference_as_percent_of_the_mean_size": 6.9, "mean_absolute_difference_in_changes_between_members_as_percent_of_their_mean_size": 18.3}, "RPBE against r²SCAN+rVV10": {"on_each_member's_sign": {"agree": 1, "disagree": 2, "too_close_to_tell": 1}, "on_each_pair's_order": {"agree": 4, "disagree": 0, "too_close_to_tell": 2}, "mean_difference": 0.293, "mean_absolute_difference_as_percent_of_the_mean_size": 90.0, "mean_absolute_difference_in_changes_between_members_as_percent_of_their_mean_size": 26.0}, "ωB97M-V on a cluster against r²SCAN+rVV10": {"on_each_member's_sign": {"agree": 3, "disagree": 0}, "on_each_pair's_order": {"agree": 2, "disagree": 0, "too_close_to_tell": 1}, "mean_difference": 0.04, "mean_absolute_difference_as_percent_of_the_mean_size": 11.1, "mean_absolute_difference_in_changes_between_members_as_percent_of_their_mean_size": 16.1}}}, {"quantity": "the reaction energy, in eV", "methods_and_checks": [{"for": ["F", "Cl", "Br"], "about": "Plane-wave PAW DFT on slabs in VASP 6.6.1, with no zero-point terms. A learned potential proposed the structures, r²SCAN+rVV10 converged them, and any other method is a single point on those. Where 17 saddles from the same search were set against experiments, mostly for small molecules on silicon and metals, r²SCAN+rVV10's energy from the gas was off by 0.38 eV on average (70% of their mean size), and too low in 16. Against seven measured activation energies of eliminations from silanes, halodisilanes and germanes in the gas, r²SCAN+rVV10 with zero-point terms was off by 0.18 eV on average (8%), and missed our mark on the changes between like reactions (0.28 eV off, or about 100% of their mean size). On those molecules ωB97M-V (7%) and CCSD(T) (5%) met our marks. The highest step of one atom's removal didn't predict the measured activation energies of eight whole etches of Si and SiO₂, and missed our mark. Three of those, all by halogens or their atoms, had a stage for which no path to a stable product was found, and the other five were off by 0.8 eV on average (about 80%). These checks, and any counts of repeated searches, are from calculations in our DFT code, another code. The quickest 26 of 28 steps that were searched afresh in both codes had the same sort of outcome, though in one a search found only a part of the path. Their r²SCAN+rVV10 barriers and other energies differed by a mean 0.018 eV (under 2%), and by at most 0.05 eV but for two reaction energies (0.13 and 0.28 eV), whose searches probably found different products. The other 2 weren't compared. RPBE has no dispersion term, so can put a state that dispersion binds, as it does a large adsorbed molecule, far too high. The methods' agreement is therefore also counted without it. A value “on a cluster” is a hybrid's on the slab, corrected to the named method on a cluster that is cut from it, and so isn't independent of that hybrid's."}, {"for": ["I"], "about": "Plane-wave PAW DFT on slabs in VASP 6.6.1, with no zero-point terms. A learned potential proposed the structures, r²SCAN+rVV10 converged them, and any other method is a single point on those. Where 17 saddles from the same search were set against experiments, mostly for small molecules on silicon and metals, r²SCAN+rVV10's energy from the gas was off by 0.38 eV on average (70% of their mean size), and too low in 16. Against seven measured activation energies of eliminations from silanes, halodisilanes and germanes in the gas, r²SCAN+rVV10 with zero-point terms was off by 0.18 eV on average (8%), and missed our mark on the changes between like reactions (0.28 eV off, or about 100% of their mean size). On those molecules ωB97M-V (7%) and CCSD(T) (5%) met our marks. The highest step of one atom's removal didn't predict the measured activation energies of eight whole etches of Si and SiO₂, and missed our mark. Three of those, all by halogens or their atoms, had a stage for which no path to a stable product was found, and the other five were off by 0.8 eV on average (about 80%). These checks, and any counts of repeated searches, are from calculations in our DFT code, another code. The quickest 26 of 28 steps that were searched afresh in both codes had the same sort of outcome, though in one a search found only a part of the path. Their r²SCAN+rVV10 barriers and other energies differed by a mean 0.018 eV (under 2%), and by at most 0.05 eV but for two reaction energies (0.13 and 0.28 eV), whose searches probably found different products. The other 2 weren't compared. RPBE has no dispersion term, so can put a state that dispersion binds, as it does a large adsorbed molecule, far too high. The methods' agreement is therefore also counted without it."}], "members": [{"member": "F", "r²SCAN+rVV10": -0.66, "HSE06-D3(BJ)": -0.5, "rev-vdW-DF2": -0.54, "RPBE": -0.16, "ωB97M-V on a cluster": -0.65}, {"member": "Cl", "note": "It's to the lowest product found. The path's own is -0.11 eV in r²SCAN+rVV10.", "r²SCAN+rVV10": -0.48, "HSE06-D3(BJ)": -0.48, "rev-vdW-DF2": -0.42, "RPBE": 0.26}, {"member": "Br", "note": "It's to the lowest product found. The path's own is -0.06 eV in r²SCAN+rVV10.", "r²SCAN+rVV10": -0.46, "HSE06-D3(BJ)": -0.54, "rev-vdW-DF2": -0.43, "RPBE": 0.34}, {"member": "I", "r²SCAN+rVV10": -0.21, "HSE06-D3(BJ)": -0.42, "rev-vdW-DF2": -0.26, "RPBE": 0.62}], "agreement": {"margin": 0.03, "all methods but RPBE and ωB97M-V on a cluster": {"on_each_member's_sign": {"agree": 4, "disagree": 0}, "on_each_pair's_order": {"agree": 3, "disagree": 1, "too_close_to_tell": 2}}, "all methods": {"on_each_member's_sign": {"agree": 1, "disagree": 3}, "on_each_pair's_order": {"agree": 3, "disagree": 2, "too_close_to_tell": 1}}, "HSE06-D3(BJ) against r²SCAN+rVV10": {"on_each_member's_sign": {"agree": 4, "disagree": 0}, "on_each_pair's_order": {"agree": 3, "disagree": 1, "too_close_to_tell": 2}, "mean_difference": -0.0325, "mean_absolute_difference_as_percent_of_the_mean_size": 24.9, "mean_absolute_difference_in_changes_between_members_as_percent_of_their_mean_size": 86.9}, "rev-vdW-DF2 against r²SCAN+rVV10": {"on_each_member's_sign": {"agree": 4, "disagree": 0}, "on_each_pair's_order": {"agree": 5, "disagree": 0, "too_close_to_tell": 1}, "mean_difference": 0.04, "mean_absolute_difference_as_percent_of_the_mean_size": 14.4, "mean_absolute_difference_in_changes_between_members_as_percent_of_their_mean_size": 39.4}, "RPBE against r²SCAN+rVV10": {"on_each_member's_sign": {"agree": 1, "disagree": 3}, "on_each_pair's_order": {"agree": 5, "disagree": 0, "too_close_to_tell": 1}, "mean_difference": 0.718, "mean_absolute_difference_as_percent_of_the_mean_size": 158.6, "mean_absolute_difference_in_changes_between_members_as_percent_of_their_mean_size": 76.6}}}]}